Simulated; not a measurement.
{"formula": "Tl4Y3UTe8", "space_group": "R-3m", "property": "altermagnetism and spin splitting", "method": {"name": "r²SCAN+rVV10", "program": "dft", "known_error": "Its classing of a given order agreed with a second analysis for all 137 antiferromagnets in our tests, so it is as sure as the calculated order and structure."}, "notes": ["The values leave out spin–orbit coupling.", "The remaining notes are on the crystal's structure and ground state.", "A partly filled 5f shell has several states in r²SCAN, and a calculation can end in one that is up to 0.1 eV per atom above the lowest, with another gap and another ranking of the magnetic orders.", "The moments on uranium are the spins alone, without the orbital moment, which opposes the spin and is usually as large or larger. The real moments on uranium, and their order, may be quite different, or they may vanish.", "With moments on an open 5f shell, the gap in r²SCAN+rVV10 was typically one to two thirds of HSE06's in our tests, both without spin–orbit coupling, which may narrow them.", "With spin–orbit coupling a gap in r²SCAN+rVV10 is usually too narrow, so it needn't be nearer the real one than the gap without.", "r²SCAN+rVV10 can choose the wrong magnetic order, or give one to a crystal that really has none."], "caution": "The crystal's structure or ground state is in some doubt; see the notes after the results.", "values": {"is_altermagnet": false, "largest_spin_moment_within_a_sphere_μB": 2.79}, "structure": {"cell": {"a": 8.883, "c": 24.3}, "sites": [["Tl", "3a", 0, 0, 0], ["Tl", "9e", 0.5, 0, 0], ["Y", "9d", 0.5, 0, 0.5], ["U", "3b", 0, 0, 0.5], ["Te", "6c", 0, 0, 0.2383], ["Te", "18h", 0.1636, 0.8364, 0.0939]], "relaxed_in": "r²SCAN+rVV10", "starting_structure": "a calculated one from the Alexandria database"}, "ground_state": {"method": "r²SCAN+rVV10", "program": "dft", "energy_above_hull_meV_per_atom": 3, "magnetic_order": "antiferromagnetic"}, "notes_on_the_results": {"notes": ["In the calculated order, spins are parallel out to 8.88 Å, and opposed in all of the U–U pairs at 9.59 Å and in all at 13.07 Å. The real crystal's pattern can be another.", "It isn't an altermagnet, since a translation takes one spin's atoms to the other's, which makes the two spins' bands the same at every k-point. None of the orders that were searched is one.", "The remaining notes are on the crystal's structure and ground state.", "The ground state's band edges weren't searched for again with spin–orbit coupling, so its gap with that may be too wide."]}}